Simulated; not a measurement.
{"material": "amorphous Ga₅₁In₃₀Al₁₁Sn₈ oxide", "family": "amorphous oxide semiconductors", "design": {"base": "Ga", "second": "Sn", "second_percent": 8, "third": "Al", "third_percent": 11, "fourth": "In", "fourth_percent": 30}, "nominal_atomic_percent": {"Al": 4.33, "Ga": 20.08, "In": 11.81, "O": 60.63, "Sn": 3.15}, "method": "One cell of this glass, which learned potentials quenched from the melt and DFT then relaxed. One cell's values scatter about the glass's. Springs kept the hot anions from pairing. So fast a quench leaves more disorder than a real glass has, and the composition may really crystallise or unmix. VASP then calculated the cells in r²SCAN+rVV10 at one k-point, without spin. A cell counts as relaxed if no force is over 0.15 eV/Å. A learned potential proposes how the ions follow a strain or a field, and directions in which it slides are pinned. That can leave one cell's modulus a fifth too high. The moduli are Voigt's averages, an upper bound. Neighbours are counted within 1.32 times the cation's usual distance to its three nearest anions, and their means are over the cations. The mean bond length averages each kind of bond's median. The formation energy is from the elements' crystals and molecules, whose runs had their own cutoff and k-meshes, with no correction. The electrons' responses are plain r²SCAN's. The spectrum is of independent electrons on a finer mesh, with the empty bands raised by HSE06's shift. Tauc's line is fitted where α is 30,000 to 200,000 per cm, and no gap is given where it ends well below the cells' lowest transitions. The index is at 633 nm, from ε∞ in a finite field, with that spectrum's dispersion.", "check_against_measurements": {"summary": "Against measurements on dense films and bulk glasses of oxides and oxynitrides, this method's mean error, and its root-mean-square error in a change, were: density 1% low and 5% (45 cases); Young's modulus 18% low and 21% (29 cases); index 1% high and 3% (34 cases); dielectric constant κ 3% low and 37% (76 cases); Tauc gap 13% low and 23% (31 cases, and 1 with no value). Over amorphous materials of all sorts, they were 1% high and 2% for 50 bond lengths, and 1% high and 13% for 53 coordination numbers. No formation energy or thermal conductivity was compared.", "properties": {"density": {"bar": "met", "least_change_taken_as_resolved": "12%"}, "Young's modulus": {"bar": "missed, with an error in a change of 21% (23% among films), against a bar of 11% and 64% for predicting no change", "least_change_taken_as_resolved": "26%"}, "refractive index": {"bar": "missed, with an error in a change of 4.1% among films, against a bar of 3.5% and 19% for predicting no change", "least_change_taken_as_resolved": "7%"}, "dielectric constant κ": {"bar": "missed, with an error in a change of 37% (45% among films), against a bar of 15% and 90% for predicting no change", "least_change_taken_as_resolved": "57%"}, "mean bond length": {"bar": "missed, with an error in a change of 2.7% among films, against a bar of 2% and 22% for predicting no change", "least_change_taken_as_resolved": "4%"}, "mean coordination number": {"bar": "missed, with an error in a change of 13% (15% among films), against a bar of 10% and 69% for predicting no change", "least_change_taken_as_resolved": "17%"}}}, "atoms_in_the_cell": {"Al": 4, "Ga": 20, "In": 12, "O": 60, "Sn": 3}, "density_g_per_cm3": 5.651, "youngs_modulus_gpa": 124.561, "mean_coordination": 4.923, "mean_bond_length_angstrom": 1.986, "formation_energy_ev_per_atom": -2.038, "static_dielectric_constant": 11.987, "refractive_index": 1.948, "bulk_modulus_gpa": 120.339, "shear_modulus_gpa": 46.916, "electronic_dielectric_constant": 3.653, "hse06_gap_between_levels_at_gamma_ev": 2.863, "failures": [], "structure_from_the_learned_potential": {"cubic_cell_side_angstrom": 10.74, "positions_angstrom": {"Al": [[7.292, 4.955, 9.741], [10.121, 5.387, 8.831], [4.52, 7.483, 5.872], [6.226, 9.978, 0.432]], "Ga": [[1.497, 0.391, 0.276], [0.288, 5.622, 5.651], [6.971, 6.154, 1.872], [4.463, 5.126, 0.802], [0.643, 8.249, 10.395], [8.849, 3.588, 6.587], [9.865, 10.415, 8.54], [2.692, 0.509, 3.537], [1.373, 8.862, 2.76], [4.51, 10.603, 6.174], [1.513, 2.97, 2.265], [5.519, 3.703, 3.194], [3.663, 3.128, 8.498], [6.581, 2.228, 5.815], [1.82, 7.392, 7.794], [1.883, 0.534, 7.846], [7.106, 1.041, 2.667], [5.552, 4.641, 6.762], [4.621, 6.26, 8.684], [2.983, 5.698, 3.56]], "In": [[1.678, 4.944, 10.508], [10.723, 1.102, 5.065], [2.966, 3.068, 5.493], [4.152, 9.277, 9.439], [7.034, 1.517, 9.02], [7.513, 6.212, 4.818], [4.631, 8.184, 2.701], [8.337, 8.714, 2.504], [9.58, 2.463, 0.11], [7.785, 8.253, 9.251], [10.392, 8.881, 5.314], [8.935, 3.608, 3.319]], "O": [[5.129, 3.477, 1.402], [10.561, 4.182, 2.173], [8.727, 6.652, 1.694], [6.122, 5.055, 8.467], [2.42, 4.554, 1.855], [7.119, 4.748, 3.119], [8.564, 6.12, 9.27], [0.993, 6.061, 8.7], [10.584, 4.052, 9.883], [6.242, 0.496, 6.333], [3.575, 5.95, 10.197], [0.689, 7.382, 6.274], [8.573, 1.978, 2.074], [3.049, 1.689, 2.105], [0.61, 1.797, 1.087], [5.682, 7.799, 8.906], [9.959, 8.702, 9.333], [2.092, 8.524, 9.248], [1.506, 2.17, 4.039], [7.908, 2.174, 7.196], [4.54, 6.093, 2.325], [3.449, 10.313, 7.621], [9.668, 5.656, 4.311], [1.074, 10.224, 4.134], [0.341, 10.69, 6.872], [10.25, 8.302, 3.177], [6.453, 2.25, 3.939], [5.015, 2.902, 6.474], [1.586, 6.962, 3.015], [4.96, 8.83, 0.748], [7.311, 4.263, 5.791], [6.658, 7.479, 3.141], [9.125, 10.539, 5.015], [1.804, 4.883, 5.004], [0.527, 6.626, 0.514], [5.387, 9.01, 5.695], [7.823, 3.329, 10.024], [5.104, 2.278, 9.355], [2.371, 2.276, 7.385], [3.261, 0.286, 10.463], [3.663, 0.957, 5.011], [7.759, 9.153, 0.565], [5.762, 6.28, 5.955], [6.094, 10.394, 9.479], [9.642, 2.845, 5.097], [8.282, 9.607, 7.623], [8.93, 0.865, 9.62], [0.79, 0.411, 9.306], [3.113, 9.595, 2.794], [3.594, 7.344, 7.357], [3.659, 7.293, 4.413], [3.767, 4.764, 7.632], [6.303, 5.66, 0.292], [4.142, 4.239, 4.21], [8.375, 8.002, 5.345], [7.078, 10.132, 3.472], [9.996, 4.887, 7.09], [5.937, 0.803, 1.237], [0.93, 9.503, 1.023], [2.895, 3.191, 10.214]], "Sn": [[7.409, 9.718, 5.735], [10.555, 6.237, 2.383], [4.264, 1.878, 0.46]]}}, "structure_relaxed_by_dft": {"cubic_cell_side_angstrom": 10.723, "positions_angstrom": {"Al": [[7.27, 4.94, 9.721], [10.099, 5.38, 8.811], [4.515, 7.482, 5.864], [6.218, 9.962, 0.424]], "Ga": [[1.494, 0.392, 0.287], [0.289, 5.613, 5.634], [6.91, 6.143, 1.871], [4.417, 5.098, 0.815], [0.64, 8.237, 10.375], [8.841, 3.576, 6.581], [9.837, 10.4, 8.525], [2.685, 0.517, 3.525], [1.378, 8.84, 2.764], [4.502, 10.593, 6.162], [1.524, 2.984, 2.26], [5.524, 3.697, 3.195], [3.663, 3.124, 8.471], [6.569, 2.228, 5.816], [1.82, 7.392, 7.776], [1.871, 0.525, 7.843], [7.103, 1.034, 2.662], [5.527, 4.639, 6.733], [4.613, 6.244, 8.679], [2.991, 5.688, 3.558]], "In": [[1.667, 4.943, 10.478], [10.704, 1.096, 5.053], [2.954, 3.062, 5.485], [4.148, 9.253, 9.42], [7.018, 1.499, 8.999], [7.508, 6.206, 4.812], [4.652, 8.191, 2.724], [8.326, 8.702, 2.47], [9.562, 2.45, 0.108], [7.779, 8.229, 9.225], [10.369, 8.868, 5.313], [8.936, 3.61, 3.311]], "O": [[5.131, 3.456, 1.405], [10.579, 4.184, 2.177], [8.692, 6.625, 1.68], [6.1, 5.026, 8.448], [2.468, 4.569, 1.852], [7.12, 4.738, 3.12], [8.539, 6.105, 9.234], [0.982, 6.065, 8.689], [10.559, 4.043, 9.864], [6.236, 0.494, 6.344], [3.551, 5.964, 10.19], [0.699, 7.369, 6.25], [8.574, 1.977, 2.072], [3.05, 1.693, 2.089], [0.605, 1.801, 1.094], [5.687, 7.783, 8.887], [9.939, 8.673, 9.303], [2.09, 8.529, 9.234], [1.502, 2.167, 4.026], [7.913, 2.155, 7.192], [4.598, 6.085, 2.332], [3.436, 10.286, 7.603], [9.645, 5.648, 4.302], [1.079, 10.2, 4.142], [0.323, 10.655, 6.862], [10.22, 8.287, 3.177], [6.446, 2.233, 3.939], [4.99, 2.884, 6.489], [1.583, 6.943, 3.011], [4.96, 8.811, 0.759], [7.291, 4.246, 5.781], [6.669, 7.48, 3.16], [9.097, 10.527, 4.986], [1.799, 4.857, 4.98], [0.52, 6.616, 0.517], [5.378, 9.003, 5.651], [7.808, 3.317, 10.008], [5.098, 2.27, 9.334], [2.348, 2.27, 7.372], [3.256, 0.28, 10.441], [3.673, 0.974, 4.991], [7.761, 9.155, 0.542], [5.762, 6.287, 5.947], [6.06, 10.378, 9.459], [9.643, 2.845, 5.087], [8.246, 9.615, 7.617], [8.898, 0.848, 9.628], [0.77, 0.426, 9.302], [3.121, 9.584, 2.785], [3.597, 7.349, 7.348], [3.649, 7.286, 4.407], [3.735, 4.772, 7.61], [6.273, 5.641, 0.273], [4.157, 4.238, 4.231], [8.373, 7.974, 5.402], [7.052, 10.101, 3.459], [9.982, 4.887, 7.076], [5.935, 0.803, 1.226], [0.917, 9.487, 1.033], [2.906, 3.208, 10.205]], "Sn": [[7.398, 9.7, 5.726], [10.525, 6.237, 2.378], [4.267, 1.869, 0.452]]}}, "run_times": ["melt and quench on the learned potential PET-MAD-S 1.6 (with VASP's single points, to correct its pressure), 6 runs (99 to 102 atoms): 2,044 to 3,855 s each on 16 vCPUs (AMD EPYC, Intel Xeon).", "r²SCAN+rVV10 relaxation in VASP, 6 runs (99 to 102 atoms): 1,061 to 5,676 s each on 16 vCPUs (AMD EPYC, Intel Xeon).", "r²SCAN response to a field in VASP, 4 runs (99 atoms): 1,681 to 3,403 s each on 16 vCPUs (AMD EPYC, Intel Xeon).", "r²SCAN+rVV10 force constants in VASP, 4 runs (99 atoms): 1,779 to 2,242 s each on 16 vCPUs (AMD EPYC).", "r²SCAN+rVV10 elastic constants in VASP, 6 runs (99 to 102 atoms): 1,831 to 3,496 s each on 16 vCPUs (AMD EPYC, Intel Xeon).", "HSE06 levels in VASP, 4 runs (99 atoms): 189 to 311 s each on 16 vCPUs (Intel Xeon).", "r²SCAN optical spectrum in VASP, 4 runs (99 atoms): 1,258 to 2,095 s each on 16 vCPUs (AMD EPYC, Intel Xeon)."]}